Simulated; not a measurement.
{"formula": "PtAl3", "space_group": "Cmcm", "property": "electric field gradients and quadrupole couplings", "method": {"name": "r²SCAN", "program": "dft", "known_error": "These runs use's own PAW data, which differ from the ground state's."}, "notes": ["The gradients are for atoms at rest. Vzz is the tensor's principal value of largest size. A coupling is the size of eQVzz/h, for the isotope's tabulated quadrupole moment Q (Stone, IAEA, INDC(NDS)-0833, 2021). A site's number counts its element's sites in the structure's order.", "Spin–orbit coupling is left out, which can move the gradients at and beside Pt. In our tests it moved some heavy elements' by next to nothing, and Bi's in Bi₂Se₃ by over half.", "We haven't compared a gradient at Pt with measurement, so the known error doesn't cover it."], "caution": "Some of these results are doubtful; see the notes after them.", "values": {"sites": {"Pt": {"Vzz_1e21_V_per_m2": -12.8, "asymmetry": 0.55, "Vzz_axis": "along c"}, "Al1": {"Vzz_1e21_V_per_m2": 4.02, "asymmetry": 0.87, "isotope": "27Al", "quadrupole_coupling_size_MHz": 14.3, "highest_NQR_line_MHz": 3.86}, "Al2": {"Vzz_1e21_V_per_m2": -0.48, "asymmetry": 0.83, "isotope": "27Al", "quadrupole_coupling_size_MHz": 1.7, "highest_NQR_line_MHz": 0.462}}}, "structure": {"cell": {"a": 3.801, "b": 8.793, "c": 7.803}, "sites": [["Pt", "4c", 0, 0.2215, 0.25], ["Al", "4c", 0, 0.9335, 0.25], ["Al", "8f", 0, 0.3579, 0.5462]], "relaxed_in": "r²SCAN", "starting_structure": "a calculated one from the Open Quantum Materials Database"}, "ground_state": {"method": "r²SCAN", "program": "dft", "energy_above_hull_meV_per_atom": 57, "magnetic_order": "none"}, "notes_on_the_results": {"notes": ["By Löwdin's projections in the DFT code, Pt's d orbitals hold 8.99 electrons, and dxy + dx²−y² − (dxz + dyz)/2 − dz² is 0.00, with z along the axis of Vzz. These counts move charge from anions to cations, so they compare only between sites with like neighbours, and to about 0.03 electron. A positive imbalance makes Vzz more positive, but uneven p orbitals, which aren't counted, often outweigh it.", "The gradient at Pt is what is left of large parts that cancel.", "At Al1 and Al2, a coarser mesh of k-points may change the gradient by up to a quarter, or by 0.04 × 10²¹ V/m² where it is small.", "Where the asymmetry is near 1, Vzz's sign and axis say little.", "The remaining notes are on the crystal's structure and ground state.", "Another structure of this formula, one built by analogy with a form of NiAl₃, in space group Pnma, lies 22 meV per atom below the crystal."]}, "run_times": {"this_property": ["r²SCAN single point with electric field gradients (8 atoms, 3,456 k-points): 39 s on 4 vCPUs (Intel Xeon).", "r²SCAN single point with electric field gradients on a coarser k-mesh as a check (8 atoms, 1,512 k-points): 38 s on 4 vCPUs (Intel Xeon).", "r²SCAN single point (8 atoms, 800 k-points): 27 s on 4 vCPUs (Intel Xeon).", "Together these used 6.9 vCPU-minutes."]}}